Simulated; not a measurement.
{"formula": "Ca5Si3", "space_group": "I4/mcm", "property": "surface energy and work function", "of": {"face": "(1 1 2)", "terminations": ["2 Ca, with Ca at 0.61 Å beneath it as cut", "Ca, with 2 Ca at 0.36 Å beneath it as cut"]}, "method": {"name": "r²SCAN on a slab", "program": "dft", "known_error": "In our r²SCAN tests, work functions were 0.2 eV too low on average and up to 0.7 (37 faces of 16 crystals), and five elements' mean surface energies within 21% of measurement; compounds' are untested."}, "notes": ["The surface stress is rough: in our test on one face of a metal, it went from 0.8 to 1.9 N/m with the mesh and the thickness.", "The cut breaks 16.2 Ca–Si (3.04 to 3.69 Å) and 12.1 Ca–Ca (3.47 to 3.91 Å) bonds per nm², for the two new faces together.", "The slab's two sides differ, so its energy and stress are their means, and any pair of numbers is in the order of the terminations.", "The slab is bare and stoichiometric. A learned potential (PET-OMat) chose its cut and starting positions, from which r²SCAN relaxed it, with its middle held. A reconstruction may have been missed, and no other thickness was tried."], "values": {"mean_surface_energy_J_per_m2": 0.81, "work_function_eV": [2.34, 2.64], "mean_tensile_surface_stress_averaged_over_directions_N_per_m": 0.9, "outer_atoms_move_out_from_slab_middle_A": [{"Ca": -0.23}, {"Ca": -0.19}]}, "structure": {"cell": {"a": 7.644, "c": 14.757}, "sites": [["Ca", "4c", 0, 0, 0], ["Ca", "16l", 0.181, 0.681, 0.1391], ["Si", "4a", 0, 0, 0.25], ["Si", "8h", 0.3879, 0.8879, 0]], "relaxed_in": "r²SCAN", "starting_structure": "a measured one from the Crystallography Open Database", "slab": {"atoms": 48, "thickness_A": 13.1, "surface_cell": {"a": 9.15, "b": 10.81, "gamma": 90.0}}}, "ground_state": {"method": "r²SCAN", "program": "dft", "energy_above_hull_meV_per_atom": 0, "magnetic_order": "none"}, "notes_on_the_results": {"notes": ["Another cut of this face gives 0.78 J/m²."]}, "run_times": {"this_property": ["The learned potential PET-OMat, first guess at the structure, which DFT may not use (16 atoms): 9 s on 4 vCPUs (AMD EPYC).", "The learned potential PET-OMat, screening and relaxations of candidate slabs, 3 runs (at most 112 atoms): from 57 s (1 face) to 5.7 min (14 faces) on 16 vCPUs (AMD EPYC), summing to 7.9 min.", "r²SCAN relaxation in a fixed cell, 6 runs (cell with vacuum): from 20 s (32 atoms, 25 k-points, 4 steps) to 2.1 min (32 atoms, 20 k-points, 10 steps) on 16 vCPUs (AMD EPYC), summing to 6.9 min.", "r²SCAN single point, 10 runs: from 26 s (16 atoms, 576 k-points) to 85 s (32 atoms, 240 k-points) on 16 vCPUs (AMD EPYC), summing to 9.2 min.", "Together these used 6.4 vCPU-hours.", "These runs were for 6 cuts of its faces together."]}}